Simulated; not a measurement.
{"formula": "BaMgBiF", "space_group": "P4/nmm", "property": "point defect", "of": {"defect": "Mg vacancy"}, "method": {"name": "r²SCAN+rVV10 supercell at one k-point, searched from several starting structures in PBEsol, corrected for its size, and set against HSE06's band edges", "program": "VASP 6.6.1, with our DFT code for the band edges and the permittivity, our DFT code for the search for higher spins, and pydefect 0.10.1 for the correction", "known_error": "This sort of defect wasn't checked systematically, but donors' levels deeper than 0.1 eV were 0.4 eV from measured ones on average, and anion vacancies' 0.6 eV; formation energies were 0.5 eV off for Schottky and Frenkel pairs, nearly all in halides, and a like calculation of neutral oxygen vacancies was 0.8 eV off. Those tests were made without one rule that is used here: a carrier that lies mostly on two atoms is counted as deep, however far they are from the defect."}, "notes": ["Charges from +2 to −2 were calculated, in a supercell of 48 atoms whose images lie 10.4 Å apart. There, at one mean-value k-point, away from Γ, VASP relaxed 18 defect structures with PBEsol, and then, with r²SCAN+rVV10, the best at each charge that the defect held. A relaxation stops, often at its first step in the second functional, once it is predicted to gain under 4 meV more in the first or 8 meV in the second, and that gain is counted. One that runs out of steps may have up to 50 meV left. The size correction (after Kumagai and Oba) uses a static permittivity of 14.4 to 15.7 by axis.", "The remaining notes are on the crystal's structure and ground state.", "Without spin–orbit coupling, the gap in r²SCAN+rVV10 of a compound of Pb, Bi or Po can be far wider than the real one, as it is in PbTe and Bi₂Te₃.", "With spin–orbit coupling a gap in r²SCAN+rVV10 is usually too narrow, so it needn't be nearer the real one than the gap without."], "caution": "Some of these results are doubtful; see the notes after them.", "values": {"host_band_gap_eV": 1.5, "stable_charges": [2, 0, -2], "further_charges_may_be_stable": true, "transition_levels": [{"charges": "+2/0", "above_valence_band_eV": 0.1, "below_conduction_band_eV": 1.4}, {"charges": "0/-2", "above_valence_band_eV": 0.32, "below_conduction_band_eV": 1.18}], "formation_energy_with_fermi_level_at_valence_band_top_eV": {"+2": 1.69, "0": 1.89, "-2": 2.53}, "formation_energy_with_fermi_level_in_mid_gap_eV": 1.03, "growth_for_these_energies": {"favours_the_defect": "most", "chemical_potentials_from_elements_at_0_K_eV": {"Mg": -0.85}, "in_equilibrium_with": ["solid Ba₂Mg₃F₁₀ from the Materials Project", "solid Ba₁₁Bi₁₀ (structure by analogy)", "solid Ba₂Bi₃ from the Materials Project"]}, "opposite_growth": {"chemical_potentials_from_elements_at_0_K_eV": {"Mg": 0.0}, "in_equilibrium_with": ["elemental Mg"], "adds_to_formation_energy_eV": 0.85}}, "structure": {"origin_choice": 2, "cell": {"a": 4.656, "c": 9.748}, "sites": [["Ba", "2c", 0.25, 0.25, 0.3655], ["Mg", "2a", 0.75, 0.25, 0], ["Bi", "2c", 0.25, 0.25, 0.8156], ["F", "2b", 0.75, 0.25, 0.5]], "relaxed_in": "r²SCAN+rVV10", "starting_structure": "a calculated one, made by putting other elements into a structure from the Materials Project or the Crystallography Open Database and relaxing it with the learned potential PET-OMat"}, "ground_state": {"method": "r²SCAN+rVV10", "program": "our DFT code", "energy_above_hull_meV_per_atom": 0, "magnetic_order": "none"}, "notes_on_the_results": {"notes": ["Aligned by the mean electrostatic potential, HSE06's valence-band top lies 0.17 eV below r²SCAN+rVV10's, and its conduction-band bottom 0.04 eV above r²SCAN+rVV10's, whose gap is 1.29 eV with the supercell's settings. These values leave out spin–orbit coupling, which narrows the ground state's gap by 0.56 eV. Unless it is said below, a deep level stays put while those edges move, so its depth changes by that edge's shift.", "The level (+2/0) takes more than one electron at once, and there the charge +1 lies at most 0.10 eV higher (which is what a free hole adds to the charge of 0), so the size of any negative U isn't known. The level (0/−2) takes more than one electron at once (negative U), and there the charge −1 lies 0.13 eV higher by a hydrogen-like estimate.", "At a charge of −2, its 4 nearest Bi (at first 2.94 Å away) move about 0.05 Å outwards, and its 4 nearest Mg (at first 3.29 Å away) move about 0.2 Å inwards. At a charge of 0, its 4 nearest Bi (at first 2.94 Å away) move by up to 0.2 Å outwards and 0.8 Å inwards, and its 4 nearest Mg (at first 3.29 Å away) move by up to 0.4 Å outwards and 0.2 Å inwards, and two Bi have formed a bond of 3.44 Å. At a charge of +2, one Bi atom nearby moves 2.4 Å, into the empty site, and then has 3 Bi at 3.07 to 3.33 Å and 4 Mg at 3.13 to 3.68 Å.", "Where a closed shell's last filled and first empty orbitals lay close in energy and were at least partly localised, our DFT code relaxed it in r²SCAN+rVV10 both without spin and as a triplet. For the charge of 0, where they lay 0.50 eV apart, the triplet puts a hole into the valence band, and so isn't counted as a state of the defect; its total energy is 0.18 eV lower than the closed shell's. With the true, wider gap the defect might hold such a triplet, so the spin at 0 is unsure in r²SCAN+rVV10. No state with opposed spins and no net moment was sought.", "At a charge of 0 or above, the vacancy's holes can bond the anions around it in many ways. So further starting structures brought those anions together, or moved one towards the empty site. The most promising new structures, if any, were also relaxed in r²SCAN+rVV10, and count where it finds them clearly lower. A still lower one isn't ruled out. That near the valence-band top, and at so high a charge, (+2/0) may not lie in the gap at all, given the error of the correction for the cell's size. For the charge of 0, each of two holes has 69% of its orbital on two atoms, led by one of the host's Bi atoms 2.3 Å from the defect. So it is counted as deep, and isn't moved with the valence-band top. Its level is fairly near that band, though, and it may really follow part of that move.", "F₂ is taken as no richer than at 1000 K and 1 bar, and all else is at 0 K. With the Fermi level less than 0.23 eV below the conduction-band bottom its energy is below zero, so it would form until it had pushed the Fermi level back.", "The level (+2/0) lies inside r²SCAN's own valence band, and would leave the gap if it moved with that edge to HSE06's. At a charge of +2 it has in effect become Bi on Mg's site beside a vacancy of Bi. No barrier to that change was calculated, so a plain vacancy may persist, with other levels. Only the nearest neighbours are listed, so longer bonds may be left out."]}, "run_times": {"this_property": ["Our DFT code, r²SCAN single point, 2 runs (8 atoms): 9 s (75 k-points) and 16 s (192 k-points) on 4 vCPUs (AMD EPYC).", "Our DFT code, r²SCAN single point with band energies, 2 runs (8 atoms, 75 k-points): 7 s (bands at 3 k-points) and 25 s (bands at 58 k-points) on 4 vCPUs (AMD EPYC).", "Our DFT code, HSE06 single point (8 atoms, 64 k-points): 24 s on 16 vCPUs (AMD EPYC).", "Our DFT code, r²SCAN single point with band energies (8 atoms, 147 k-points, bands at 4 k-points): 11 s on 4 vCPUs (AMD EPYC).", "Our DFT code, r²SCAN DFPT Γ-point phonons, permittivity and Born charges with their ground state (8 atoms, 100 k-points, 500-point k-mesh for the density and further k-points of its own for the field's response): 59 s on 16 vCPUs (AMD EPYC).", "pydefect, finite-size charge corrections, 14 runs: 2 to 3 s each on 4 vCPUs, summing to 29 s.", "Our DFT code, r²SCAN+rVV10 relaxation of a supercell's atoms, to compare its spins, 2 runs (47 atoms, 1 k-point): 1.8 min (3 steps) and 7.0 min (spin-polarised, 5 steps) on 4 vCPUs (Intel Xeon).", "Its runs, timed or not, include those on the perfect crystal, and any on an element, but not those behind its hull of competing phases."]}}